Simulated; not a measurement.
{"formula": "TiNi2Pt8", "space_group": "C2/m", "property": "plasma frequency and Fermi velocity", "method": {"name": "r²SCAN", "program": "The DFT code and BoltzTraP2 26.3.1", "known_error": "In our tests on 28 metals, its plasma frequencies missed the measured ones by 13% in the median and were mostly too high, most of all in the magnets Fe and FeSn, at 1.7 and 2.6 times the measured."}, "notes": ["BoltzTraP2 interpolated the bands from 7676 irreducible k-points. The sums over the Fermi surface are at 300 K, without spin–orbit coupling. The plasma frequency is Drude's, unscreened. All electrons are taken to have one mean free path λ, which isn't calculated. Correlations that make electrons heavier are left out.", "These are the figures of the magnetic order that is given, and can change much with that order.", "The remaining notes are on the crystal's structure and ground state.", "r²SCAN can give a metal moments that are too large, or that the real one lacks, and can choose the wrong order."], "values": {"plasma_frequency_eV": 3.08, "rms_fermi_velocity_1e5_m_per_s": 2.46, "resistivity_times_mean_free_path_1e-16_ohm_m2": 14.3, "lowest_plasma_frequency_eV": 2.96, "highest_plasma_frequency_eV": 3.29, "resistivity_times_mean_free_path_along_best_axis_1e-16_ohm_m2": 11.8, "resistivity_times_mean_free_path_along_worst_axis_1e-16_ohm_m2": 16.1, "spin_polarisation_of_current_percent": -4}, "structure": {"cell": {"a": 13.863, "b": 3.904, "c": 6.154, "beta": 106.48}, "sites": [["Ti", "2a", 0, 0, 0], ["Ni", "4i", 0.2764, 0, 0.3662], ["Pt", "4i", 0.0985, 0, 0.4496], ["Pt", "4i", 0.1818, 0, 0.9192], ["Pt", "4i", 0.3628, 0, 0.8126], ["Pt", "4i", 0.4528, 0, 0.2735]], "relaxed_in": "r²SCAN", "starting_structure": "a calculated one from the Alexandria database"}, "ground_state": {"method": "r²SCAN", "program": "dft", "energy_above_hull_meV_per_atom": 49, "magnetic_order": "ferromagnetic"}, "notes_on_the_results": {"notes": ["The plasma frequency is 3.29 eV along b, 2.99 at 12° from [101] and 2.96 at 21° from c, with a root mean square of 3.08.", "The resistivity times λ is 11.8 × 10⁻¹⁶ Ω m² along b, 15.8 normal to the bc plane and 16.1 along c, with a harmonic mean of 14.3.", "The mean plasma frequency is 2.14 eV for the majority spin and 2.22 eV for the minority spin, which add in squares. In these sums the two spins have 0.30 and 0.57 states per eV and atom, with root-mean-square velocities of 2.91 and 2.19 × 10⁵ m/s. With one relaxation time, the current's spin polarisation is 4%, in favour of the minority spin."]}, "run_times": {"this_property": ["r²SCAN single point with band energies, 34 runs (11 atoms, 640 k-points, spin-polarised): from 37 s (bands at 427 k-points) to 2.5 min (bands at 399 k-points) on 16 vCPUs, summing to 33 min.", "BoltzTraP2, band interpolation and Boltzmann transport, 4 runs (11 atoms): from 5 s (17 bands, 128 irreducible k-points) to 38 s (18 bands, 2,799 irreducible k-points) on 4 vCPUs (Intel Xeon), summing to 56 s.", "BoltzTraP2, band interpolation and Boltzmann transport (11 atoms, 18 bands, 7,676 irreducible k-points): 3.0 min on 32 vCPUs (Intel Xeon).", "Together these used 10 vCPU-hours."]}}